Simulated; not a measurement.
{"formula": "Ba3Lu2O5Te", "space_group": "P4/mmm", "property": "electric field gradients and quadrupole couplings", "method": {"name": "r²SCAN", "program": "dft", "known_error": "In our tests on 74 crystals, 83 quadrupole couplings of various elements lay typically 10% from the measured ones, and within 25% four times in five, though small ones can be far off."}, "notes": ["The gradients are for atoms at rest. Vzz is the tensor's principal value of largest size. A coupling is the size of eQVzz/h, for the isotope's tabulated quadrupole moment Q (Stone, IAEA, INDC(NDS)-0833, 2021). A site's number counts its element's sites in the structure's order.", "Spin–orbit coupling is left out, which can move the gradients at and beside Lu and Te. In our tests it moved some heavy elements' by next to nothing, and Bi's in Bi₂Se₃ by over half.", "The remaining notes are on the crystal's structure and ground state.", "The gap in r²SCAN is typically 20 to 30% too narrow, by our tests.", "With spin–orbit coupling a gap in r²SCAN is usually too narrow, so it needn't be nearer the real one than the gap without."], "structure": {"cell": {"a": 4.364, "c": 11.771}, "sites": [["Ba", "1a", 0, 0, 0], ["Ba", "2g", 0, 0, 0.3353], ["Lu", "2h", 0.5, 0.5, 0.1756], ["O", "1c", 0.5, 0.5, 0], ["O", "4i", 0, 0.5, 0.197], ["Te", "1d", 0.5, 0.5, 0.5]], "relaxed_in": "r²SCAN", "starting_structure": "a calculated one, made by putting other elements into a structure from the Materials Project or the Crystallography Open Database and relaxing it with the learned potential PET-OMat"}, "values": {"sites": {"Ba1": {"Vzz_1e21_V_per_m2": 0.84, "asymmetry": 0.0, "isotope": "137Ba", "quadrupole_coupling_size_MHz": 4.8, "highest_NQR_line_MHz": 2.4}, "Ba2": {"Vzz_1e21_V_per_m2": 3.61, "asymmetry": 0.0, "isotope": "137Ba", "quadrupole_coupling_size_MHz": 20.6, "highest_NQR_line_MHz": 10.3}, "Lu": {"Vzz_1e21_V_per_m2": 32.2, "asymmetry": 0.0, "isotope": "175Lu", "quadrupole_coupling_size_MHz": 2719, "highest_NQR_line_MHz": 583}, "O1": {"Vzz_1e21_V_per_m2": -1.78, "asymmetry": 0.0, "Vzz_axis": "along c (towards a neighbouring Lu)", "isotope": "17O", "quadrupole_coupling_size_MHz": 1.1, "highest_NQR_line_MHz": 0.33}, "O2": {"Vzz_1e21_V_per_m2": 1.88, "asymmetry": 0.71, "Vzz_axis": "along c", "isotope": "17O", "quadrupole_coupling_size_MHz": 1.16, "highest_NQR_line_MHz": 0.323}, "Te": {"Vzz_1e21_V_per_m2": 14.2, "asymmetry": 0.0}}}, "ground_state": {"method": "r²SCAN", "program": "dft", "energy_above_hull_meV_per_atom": 0, "magnetic_order": "none"}, "notes_on_the_results": {"notes": ["By Löwdin's projections, O1's p orbital along the axis of Vzz holds 1.65 electrons, and the two across it 1.66 each on average; O2's p orbital along the axis of Vzz holds 1.65 electrons, and the two across it 1.67 each on average. These counts move charge from anions to cations, so they compare only between sites with like neighbours, and to about 0.03 electron. In our tests an imbalance of under 0.2 electron followed the gradient poorly."]}, "run_times": {"this_property": ["r²SCAN single point with electric field gradients (11 atoms, 196 k-points): 21 s on 4 vCPUs (Intel Xeon).", "r²SCAN single point (11 atoms, 196 k-points): 27 s on 4 vCPUs (Intel Xeon).", "Together these used 3.2 vCPU-minutes."]}}